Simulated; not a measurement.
{"formula": "Pd2PtAg9", "space_group": "P4/mmm", "property": "electric field gradients and quadrupole couplings", "method": {"name": "r²SCAN", "program": "dft", "known_error": "In our tests on 74 crystals, 83 quadrupole couplings of various elements lay typically 10% from the measured ones, and within 25% four times in five, though small ones can be far off."}, "notes": ["Spin–orbit coupling is left out, which can move the gradients at and beside Pt. In our tests it moved some heavy elements' by next to nothing, and Bi's in Bi₂Se₃ by over half."], "caution": "Some of these results are doubtful; see the notes after them.", "values": {"sites": null}, "structure": {"cell": {"a": 4.051, "c": 12.145}, "sites": [["Pd", "2g", 0, 0, 0.3335], ["Pt", "1a", 0, 0, 0], ["Ag", "1c", 0.5, 0.5, 0], ["Ag", "2e", 0, 0.5, 0.5], ["Ag", "2h", 0.5, 0.5, 0.3335], ["Ag", "4i", 0, 0.5, 0.1668]], "relaxed_in": "r²SCAN", "starting_structure": "a calculated one from the Alexandria database"}, "ground_state": {"method": "r²SCAN", "program": "dft", "energy_above_hull_meV_per_atom": 11, "magnetic_order": "none"}, "notes_on_the_results": {"notes": ["The gradients are for atoms at rest. Vzz is the tensor's principal value of largest size, in 10²¹ V/m², and η its asymmetry. A site's number counts its element's sites in the structure's order. None is given as a value, since a gradient at Pt didn't settle.", "The gradient at Pt didn't settle, since its Vzz of about +0.26 changes by 0.16 on a coarser mesh of k-points.", "Vzz at other sites: Pd −0.05, Ag1 +5.49, Ag2 +3.58, Ag3 +3.57, Ag4 +4.60. Vzz at Pd is unsure, since it changes much with the k-points.", "At another element's site that isn't called unsure, a coarser mesh of k-points may change the gradient by up to a quarter, or by 0.04 × 10²¹ V/m² where it is small."]}, "run_times": {"this_property": ["r²SCAN single point with electric field gradients (12 atoms, 968 k-points, 800 eV cutoff): 28 s on 16 vCPUs (Intel Xeon).", "r²SCAN single point with electric field gradients (12 atoms, 432 k-points, 800 eV cutoff): 78 s on 4 vCPUs (Intel Xeon).", "Together these used 13 vCPU-minutes."]}}